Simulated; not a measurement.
{"material": "amorphous Nb₅₁Ti₄₉ oxide", "nominal_atomic_percent": {"Nb": 15.67, "O": 69.28, "Ti": 15.05}, "how_its_cells_were_made": "The learned potential PET-MAD-S 1.6 cooled 6 melts of about 102 atoms (starting temperature 3200 to 3800 K) at 71 to 83 K/ps, with its pressure corrected to DFT's, to 45% of their starting temperature, and then to 300 K in a few ps. VASP, in r²SCAN+rVV10 without spin, then relaxed each glass's atoms and volume at 0 K. Springs kept the hot anions from pairing. So fast a quench leaves more disorder than a real glass has, and the composition may really crystallise or unmix.", "cell": "Number 2 of 6. One cell's values scatter about the glass's.", "atoms_in_the_cell": {"Nb": 16, "O": 70, "Ti": 15}, "structure": {"method": "A learned potential's quench, last relaxed in r²SCAN+rVV10 by our DFT code.", "cubic_cell_side_angstrom": 11.016, "positions_angstrom": {"Nb": [[0.67, 6.71, 5.82], [7.74, 0.68, 5.29], [7.09, 10.29, 8.46], [4.74, 3.11, 6.05], [0.95, 0.34, 10.24], [4.72, 5.41, 10.58], [9.09, 10.03, 0.36], [6.35, 1.25, 1.4], [2.11, 9.23, 4.22], [4.58, 0.21, 4.75], [9.87, 5.79, 9.1], [7.88, 7.7, 1.98], [4.05, 4.38, 2.57], [1.05, 3.23, 2.0], [4.35, 8.03, 9.21], [10.1, 3.72, 4.92]], "O": [[2.78, 0.1, 3.67], [8.99, 10.36, 4.93], [7.55, 1.42, 2.84], [4.58, 0.46, 0.46], [0.25, 3.05, 6.22], [7.04, 9.01, 7.17], [5.0, 0.61, 2.82], [7.91, 8.11, 4.02], [4.44, 7.57, 7.41], [9.06, 9.64, 2.2], [5.93, 4.44, 9.54], [6.11, 8.31, 2.14], [1.61, 0.58, 6.66], [1.95, 0.02, 0.83], [8.22, 5.54, 8.22], [4.36, 5.84, 3.9], [1.44, 8.66, 6.17], [1.09, 10.01, 8.89], [2.91, 8.54, 10.32], [2.14, 4.81, 2.58], [0.11, 7.26, 9.48], [3.35, 8.74, 2.78], [3.92, 3.4, 4.44], [6.07, 1.78, 4.91], [3.93, 4.02, 0.62], [3.47, 9.81, 5.57], [8.72, 2.24, 5.0], [0.7, 2.44, 0.37], [8.3, 8.29, 0.22], [10.94, 6.01, 7.29], [7.69, 0.6, 7.11], [2.73, 1.02, 9.52], [10.2, 7.86, 5.32], [2.52, 6.2, 6.01], [4.27, 1.15, 6.29], [1.51, 7.39, 3.88], [2.86, 2.4, 2.2], [10.03, 0.71, 10.73], [0.1, 5.35, 4.47], [3.67, 9.91, 8.29], [5.08, 7.94, 4.73], [10.65, 4.15, 9.31], [10.89, 4.81, 1.71], [4.86, 4.95, 6.77], [8.43, 2.47, 9.13], [0.08, 2.64, 3.41], [0.37, 1.73, 8.89], [5.61, 7.14, 10.3], [7.42, 11.01, 0.53], [6.44, 3.17, 7.33], [7.52, 5.93, 1.79], [3.03, 3.08, 7.17], [6.75, 6.61, 6.13], [5.77, 3.33, 2.48], [9.04, 3.2, 0.58], [8.62, 9.98, 9.34], [3.45, 6.13, 9.49], [4.59, 6.1, 1.55], [6.48, 4.18, 5.04], [11.01, 9.56, 0.13], [1.25, 7.16, 1.09], [0.43, 9.84, 3.75], [6.24, 10.26, 4.96], [5.65, 9.61, 9.6], [9.92, 7.23, 2.61], [8.74, 4.1, 3.24], [9.25, 5.82, 10.86], [8.87, 4.63, 5.95], [6.42, 2.46, 0.05], [5.8, 1.02, 8.89]], "Ti": [[4.3, 6.43, 5.92], [6.66, 2.76, 9.18], [4.32, 0.19, 9.63], [2.14, 10.0, 7.28], [3.26, 0.65, 1.92], [7.18, 3.17, 3.7], [6.74, 8.27, 5.42], [7.19, 4.93, 6.73], [1.45, 2.25, 7.37], [9.03, 4.76, 1.38], [9.96, 2.57, 10.08], [4.64, 7.47, 2.86], [0.55, 6.42, 2.57], [1.11, 8.16, 10.61], [9.77, 8.99, 4.0]]}}, "density": {"method": "The volume that VASP's r²SCAN+rVV10 gave after the learned potential's quench.", "known_error": "It was 4% from the measured density (root mean square) in 45 oxide glasses and dense films.", "g_per_cm3": 4.13}, "thermal_conductivity": {"method": "Calculated by the harmonic theory of Allen and Feldman, in r²SCAN+rVV10 without spin, by our plane-wave PAW DFT code. That relaxed the cell's atoms again at its volume, to 0.003 eV/Å, and found its force constants by perturbation theory, at 500 eV and Γ. They were interpolated to 4×4×4 wavevectors, with the long-ranged forces of the Born charges. A mode's diffusivity sums its couplings to the others by the heat flux, and we gave that sum's delta function a Gaussian's standard deviation of 1.1 meV, which is four spacings of the lower half of the modes. The modes have Bose–Einstein statistics, and the structure is frozen at every temperature. Anharmonicity, the long free paths of sound waves, any electrons' heat and a film's interfaces are left out.", "known_error": "It usually reads low, and it failed its check on films. For about 55 bulk oxide glasses at room temperature, it gave a median 0.8 of the measured value, and 0.65 to 1.1 for eight in ten. About a quarter of those were measured as diffusivities, which we multiplied by our own heat capacities. For 19 oxide and nitride films the median was 0.8 too, but that range was 0.5 to 1.6, and it predicted the changes between one laboratory's films no better than assuming none. In–Zn and In–Ga–Zn oxides read 0.45 to 0.75, and no oxide of Hf or Zr could be checked. Other temperatures are nearly unchecked, and the cold values can be much lower still, as Si₃N₄'s was at 100 K.", "at_300_k_w_per_m_k": 0.948, "along_x_y_and_z_at_300_k_w_per_m_k": [0.965, 0.921, 0.959], "by_temperature_w_per_m_k": {"100 K": 0.456, "150 K": 0.646, "200 K": 0.781, "250 K": 0.878, "300 K": 0.948, "400 K": 1.04, "500 K": 1.09, "600 K": 1.12}}, "dielectric_response": {"method": "Perturbation theory in r²SCAN+rVV10 by our DFT code, on a shifted 2×2×2 mesh, with the ions' part from the harmonic modes at Γ. One soft mode can dominate that part in a cell.", "known_error": "These weren't themselves checked against measurements. In 356 oxide cells both constants were a median 2% above those of a method in VASP, whose static constant erred by about 25% against measured oxides. That one was 1.6 to 1.8 times too high for five of nine films with much La or Zr, and only 0.4 to 0.6 of the four highest measured constants, those of Nb₂O₅, SrTa₂O₆, LaLuO₃ and a bismuth borate.", "electronic_dielectric_constant": 5.0, "static_dielectric_constant": 30.4, "mean_born_charges_e": {"Nb": 6.4, "O": -2.64, "Ti": 5.49}}, "run_times": ["r²SCAN+rVV10 relaxation, perturbation theory with a field and Allen–Feldman sums in our DFT code (101 atoms): 585 s on 16 vCPUs (AMD EPYC)."]}